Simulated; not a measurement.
{"formula": "C15H16N2O", "space_group": "Cc", "property": "orbital make-up of the electronic states", "method": {"name": "r²SCAN+rVV10, with Löwdin's projections of the states", "program": "our DFT code", "known_error": "In our tests on 61 crystals, our DFT code and VASP agreed within 0.05 eV on a centre and 1 point on a share nine times in ten, but another choice of orbitals often changes a share by 10 to 60% of itself, and typically moves a centre by 0.1 eV, or by 0.3 for an early metal's d and 0.7 for a metal's p."}, "notes": ["Our DFT code projects the states on free atoms' orbitals, made orthogonal by Löwdin's method, and our own script averages over energy, so counts and shares are approximate.", "A shell's centre is the mean energy of the middle 80% of its filled states, over all its element's atoms, and its marks are the means around their 10% and 90% points. Its count includes its share of the bonds, so a formally empty shell has one too.", "Energies are from the valence-band top, and states are counted down to −12 eV. A shell may have gaps between its marks, so its centre is a mean and needn't be a level. Weight in a distant band can pull a mark far out, and the centre too.", "The shares of the highest filled and the lowest empty state are means over any states that are degenerate with them. Those within 0.3 eV can differ, since a flatter band nearby can outweigh that state.", "The rest of the states lies in shells that aren't named, such as most elements' outer s, or in no orbital, as between the atoms.", "The remaining notes are on the crystal's structure and ground state.", "In a crystal of molecules, the gap in r²SCAN+rVV10 was typically 35 to 45% narrower than by G₀W₀ in our tests."], "caution": "Some of these results are doubtful; see the notes after them.", "structure": {"cell": {"a": 6.609, "b": 17.589, "c": 10.294, "beta": 106.25}, "sites": [["C", "4a", 0, 0.0009, 0], ["C", "4a", 0.0084, 0.2281, 0.9193], ["C", "4a", 0.0163, 0.4315, 0.7521], ["C", "4a", 0.0671, 0.4235, 0.2238], ["C", "4a", 0.0731, 0.2902, 0.733], ["C", "4a", 0.0983, 0.4987, 0.7079], ["C", "4a", 0.1108, 0.3713, 0.7073], ["C", "4a", 0.1824, 0.1842, 0.8832], ["C", "4a", 0.1771, 0.3722, 0.1671], ["C", "4a", 0.2412, 0.4748, 0.6355], ["C", "4a", 0.2663, 0.2402, 0.7969], ["C", "4a", 0.2862, 0.1592, 0.3283], ["C", "4a", 0.3169, 0.3975, 0.0955], ["C", "4a", 0.3533, 0.4742, 0.0778], ["C", "4a", 0.3632, 0.0767, 0.3333], ["H", "4a", 0.041, 0.0462, 0.4433], ["H", "4a", 0.1468, 0.0241, 0.0659], ["H", "4a", 0.1093, 0.1345, 0.8245], ["H", "4a", 0.1532, 0.3117, 0.176], ["H", "4a", 0.1621, 0.1694, 0.2339], ["H", "4a", 0.2246, 0.1722, 0.4136], ["H", "4a", 0.2264, 0.0397, 0.2937], ["H", "4a", 0.2991, 0.1634, 0.9734], ["H", "4a", 0.327, 0.2138, 0.7197], ["H", "4a", 0.3247, 0.3627, 0.5866], ["H", "4a", 0.3907, 0.2755, 0.861], ["H", "4a", 0.3983, 0.3561, 0.05], ["H", "4a", 0.4347, 0.0595, 0.4383], ["H", "4a", 0.4269, 0.4547, 0.4278], ["H", "4a", 0.4607, 0.0957, 0.7803], ["H", "4a", 0.4784, 0.2374, 0.1393], ["O", "4a", 0.4248, 0.287, 0.5094], ["N", "4a", 0.2458, 0.3967, 0.6366], ["N", "4a", 0.4564, 0.2124, 0.3344]], "relaxed_in": "r²SCAN+rVV10", "starting_structure": "a measured one from the Crystallography Open Database"}, "values": {"filled_shells": {"C 2p": {"electrons_per_atom": 2.8, "centre_eV": -5.48, "lower_mark_eV": -9.3, "upper_mark_eV": -1.8}, "H 1s": {"electrons_per_atom": 0.6, "centre_eV": -5.91, "lower_mark_eV": -9.7, "upper_mark_eV": -3.3}, "O 2p": {"electrons_per_atom": 4.7, "centre_eV": -4.08, "lower_mark_eV": -7.8, "upper_mark_eV": -1.7}, "N 2p": {"electrons_per_atom": 3.3, "centre_eV": -5.81, "lower_mark_eV": -10.3, "upper_mark_eV": -1.3}}, "shares_within_0.3_eV_of_the_valence_band_top_percent": {"C 2p": 79, "N 2p": 14, "H 1s": 5, "the rest": 1}, "shares_within_0.3_eV_of_the_conduction_band_bottom_percent": {"C 2p": 82, "H 1s": 7, "N 2p": 3, "the rest": 7}, "shares_of_the_highest_filled_state_percent": {"C 2p": 79, "N 2p": 15, "H 1s": 4, "the rest": 1}, "shares_of_the_lowest_empty_state_percent": {"C 2p": 81, "H 1s": 9, "N 2p": 3, "the rest": 8}}, "ground_state": {"method": "r²SCAN+rVV10", "program": "our DFT code", "energy_above_hull_meV_per_atom": 125, "magnetic_order": "none"}, "notes_on_the_results": {"notes": ["What a shell has below the lowest energy that is counted, as in the 2s bands of N, O and F, is left out, so its count can be short. That limit may run through a band here, so the marks and centres of N 2p may depend on it.", "The remaining notes are on the crystal's structure and ground state.", "Its volume ends 6% smaller than in the measured structure from which it began. The calculation leaves out thermal and zero-point expansion."]}, "run_times": {"this_property": ["Our DFT code, r²SCAN+rVV10 single point with density of states (68 atoms, 75 k-points, 600-point k-mesh for the density of states): 3.5 min on 16 vCPUs (AMD EPYC)."]}}